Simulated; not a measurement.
{"formula": "PbO", "space_group": "Pmn2_1", "property": "lattice thermal conductivity", "of": {"temperature_K": 300}, "method": {"name": "the phonons' Boltzmann equation with three-phonon, four-phonon and isotope scattering, and wave-like tunnelling between branches, on forces from r²SCAN+rVV10", "program": "The DFT code, phono3py 4.13 and FourPhonon 1.3, with our own scripts for the force constants", "known_error": "In our test of r²SCAN+rVV10 near 300 K on 14 crystals of layers or chains, and none of molecules, it was typically a factor of 1.4 from the measured value, and mostly too high."}, "notes": ["The conductivity is a mean over directions, for the perfect lattice as it is at 0 K, whether or not that survives to this temperature.", "The force constants were fitted to the forces in 192 randomly displaced supercells, with Born charges found by perturbation theory with r²SCAN.", "Across weak bonds the value is the least sure: in three layered crystals, other random supercells moved it by 11 to 24%, and the ratio of the best direction to the worst by up to 37%.", "The strongest bonds set the cubic forces' share, which says little of a loosely held atom.", "The carriers' medians are weighted by the heat that each mode carries, and that of the free path needn't be the product of the other two. These medians follow whichever modes still carry the heat, so more scattering can raise them.", "The carriers' speed along a direction is only its part that way, and the figures that name no direction are of the mean.", "Branches are counted from the lowest at each wavevector.", "The phonons' mesh has 3,553 wavevectors, and a listed mode's share of the heat is that of all its equivalent wavevectors together. The modes nearest Γ also stand for the longer waves that the mesh misses, so their shares, and those of the lowest frequencies, depend on the mesh.", "Tunnelling between branches is in the conductivity, and is left out of the shares of the heat and of the medians.", "Wavevectors q are in the reciprocal axes of the conventional cell.", "The vibrations are calculated without spin–orbit coupling, which can shift them with such heavy atoms.", "The remaining notes are on the crystal's structure and ground state.", "The gap in r²SCAN+rVV10 is typically 20 to 30% too narrow, by our tests.", "With spin–orbit coupling a gap in r²SCAN+rVV10 is usually too narrow, so it needn't be nearer the real one than the gap without."], "caution": "Some of these results are doubtful; see the notes after them.", "structure": {"cell": {"a": 3.489, "b": 6.042, "c": 3.567}, "sites": [["Pb", "2a", 0, 0.2292, 0], ["O", "2a", 0, 0.8657, 0.0882]], "relaxed_in": "r²SCAN+rVV10", "starting_structure": "a calculated one from the Alexandria database"}, "values": {"conductivity_W_per_m_K": 4.1, "conductivity_by_axis_W_per_m_K": {"a": 6.6, "b": 1.3, "c": 4.5}, "isotopically_pure_conductivity_W_per_m_K": 4.1, "conductivity_in_100_nm_grains_W_per_m_K": 3.3, "conductivity_by_axis_within_one_100_nm_grain_W_per_m_K": {"a": 5.3, "b": 0.74, "c": 3.8}, "frequency_below_which_heat_is_carried_in_100_nm_grains_cm-1": {"50%": 51, "90%": 231}, "percent_of_heat_by_the_lowest_three_branches_in_100_nm_grains": 67, "lattice_thermal_diffusivity_mm2_per_s": 2.1, "isochoric_heat_capacity_MJ_per_m3_K": 1.98, "heat_carriers": {"median_free_path_nm": 12, "median_speed_km_per_s": 1.8, "median_lifetime_ps": 6.9, "percent_of_heat_capacity_that_carries_half_the_heat": 4.6}, "heat_carriers_along_the_best_direction": {"median_speed_km_per_s": 1.9, "median_lifetime_ps": 6.7, "percent_of_heat_capacity_that_carries_half_the_heat": 3.0}, "heat_carriers_along_the_worst_direction": {"median_speed_km_per_s": 1.0, "median_lifetime_ps": 51, "percent_of_heat_capacity_that_carries_half_the_heat": 0.13}, "frequency_below_which_heat_is_carried_cm-1": {"50%": 42, "90%": 206}, "percent_of_heat_by_frequency_cm-1": {"0 to 50": 58, "50 to 100": 24, "100 to 150": 4, "150 to 200": 3, "200 to 250": 4, "250 to 300": 3, "over 300": 4}, "percent_of_heat_by_branch": {"1": 22, "2": 24, "3": 27, "4": 6, "5": 4, "6": 2, "7 to 12": 14}, "modes_that_carry_the_most_heat": [{"branch": 3, "at": "q = (1/19, 1/11, 0)", "equivalent_wavevectors": 4, "frequency_cm-1": 18, "speed_km_per_s": 3.1, "lifetime_ps": 70, "percent_of_heat": 1.8}, {"branch": 3, "at": "q = (0, 1/11, 0)", "equivalent_wavevectors": 2, "frequency_cm-1": 10, "speed_km_per_s": 1.9, "lifetime_ps": 310, "percent_of_heat": 1.7}, {"branch": 3, "at": "q = (1/19, 1/11, 1/17)", "equivalent_wavevectors": 8, "frequency_cm-1": 24, "speed_km_per_s": 3.2, "lifetime_ps": 25, "percent_of_heat": 1.3}, {"branch": 3, "at": "q = (1/19, 0, 0)", "equivalent_wavevectors": 2, "frequency_cm-1": 17, "speed_km_per_s": 3.3, "lifetime_ps": 76, "percent_of_heat": 1.2}, {"branch": 3, "at": "q = (0, 1/11, 1/17)", "equivalent_wavevectors": 4, "frequency_cm-1": 17, "speed_km_per_s": 2.9, "lifetime_ps": 52, "percent_of_heat": 1.2}, {"branch": 2, "at": "q = (1/19, 1/11, 1/17)", "equivalent_wavevectors": 8, "frequency_cm-1": 15, "speed_km_per_s": 1.9, "lifetime_ps": 67, "percent_of_heat": 1.1}, {"branch": 2, "at": "q = (0, 1/11, 0)", "equivalent_wavevectors": 2, "frequency_cm-1": 4, "speed_km_per_s": 0.84, "lifetime_ps": 930, "percent_of_heat": 1.0}, {"branch": 3, "at": "q = (0, 0, 1/17)", "equivalent_wavevectors": 2, "frequency_cm-1": 17, "speed_km_per_s": 3.1, "lifetime_ps": 52, "percent_of_heat": 0.8}], "heat_capacity_weighted_anharmonic_linewidth_percent_of_frequency": 6.0, "cubic_forces_at_classical_thermal_displacements_percent_of_harmonic": 19, "four_phonon_percent_of_heat_carrying_phonons_scattering": 12, "tunnelling_percent_of_conductivity": 5}, "measured": ["Measured on PbO (phase not stated): thermal conductivity 2.9 W/(m K) (polycrystal, 311 K).", "Measured on PbO (phase not stated): thermal conductivity 2.77 W/(m K) (ceramic, 311 K, not fully dense, bulk density 7.98 g/cm3, high vacuum apparatus).", "Measured on PbO (phase not stated): thermal conductivity 2.77 W/(m K) (ceramic, 310.9 K, bulk density 7.98 g/cm3).", "Measured on PbO (phase not stated): thermal conductivity 2.77 W/(m K) (ceramic, 311 K, bulk density 7.98 g/cm3, not fully dense)."], "ground_state": {"method": "r²SCAN+rVV10", "program": "dft", "energy_above_hull_meV_per_atom": 35, "magnetic_order": "none"}, "notes_on_the_results": {"notes": ["The conductivity would be 15% higher without four-phonon scattering, and 6% lower in the relaxation-time approximation.", "Our own correction for the longest sound waves, which phono3py's mesh samples poorly, gives 5% of the conductivity.", "The grains' walls are taken to scatter every phonon. The conductivity in grains includes 0.22 W/(m K) of tunnelling, which was calculated again with the walls' scattering added to the modes' widths. The values by axis within one grain include tunnelling.", "Tunnelling isn't calculated again for the mean values without four-phonon scattering and with one isotope of each element, but is held at 0.22 W/(m K).", "By the fitted force constants, the lowest optical mode at Γ is 58 cm⁻¹, moving the atoms mostly along a, with 100% of its kinetic energy on Pb; and the lowest mode of the waves that double the cell, at q = (0, 1/2, 0), is 15 cm⁻¹, moving the atoms mostly along a, with 92% of its kinetic energy on Pb. Under 40 cm⁻¹ the fit can be off by tens of cm⁻¹, and can hide a weak instability. A mode can be low because its atoms are heavy, so these shares needn't show which atom is held most loosely.", "At 300 K its phonons are strongly damped. Heat then also shifts their frequencies, which is left out, and can change the value by a third or more.", "A separate calculation of its harmonic spectrum, by frozen waves, found no imaginary mode at its own wavevectors.", "The remaining notes are on the crystal's structure and ground state.", "The crystal lies 35 meV per atom above another structure of this formula, a measured one (COD 9012701) in space group P4/nmm."]}, "run_times": {"this_property": ["Drawing of randomly displaced supercells: 1 s on 4 vCPUs (AMD EPYC).", "r²SCAN+rVV10 single point, 192 runs: from 6 s (16 atoms, 2×2×2 k-mesh) to 46 s (32 atoms, 2×2×2 k-mesh) on 4 vCPUs (Intel Xeon), summing to 50 min.", "r²SCAN+rVV10 single point, 4 runs (32 atoms): from 6 s to 19 s (both of those: 12 k-points) on 16 vCPUs, summing to 41 s.", "r²SCAN DFPT permittivity and Born charges with their ground state (4 atoms, 192 k-points, further k-points of its own for the field's response): 38 s on 4 vCPUs (Intel Xeon).", "phono3py and FourPhonon, phonon Boltzmann transport with three-phonon scattering and randomly sampled four-phonon processes, after a fit of force constants to given forces (4 atoms, 3,553 three-phonon q-points): 5.7 min on 16 vCPUs (AMD EPYC).", "Together these used 5.1 vCPU-hours."]}}